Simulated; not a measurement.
{"formula": "MgCO3", "space_group": "R-3c", "property": "point defect", "of": {"defect": "O vacancy"}, "method": {"name": "r²SCAN supercell at one k-point, searched from several starting structures in PBEsol, corrected for its size, and set against HSE06's band edges", "program": "VASP 6.6.1, with our DFT code for the band edges and the permittivity, and pydefect 0.10.1 for the correction", "known_error": "Seven anion vacancies' levels were 0.6 eV from measured ones on average; formation energies were 0.5 eV off for Schottky and Frenkel pairs, nearly all in halides, and a like calculation of neutral oxygen vacancies was 0.8 eV off."}, "notes": ["Charges from +2 to −2 were calculated, in a supercell of 110 atoms whose images lie 10.3 Å apart. There, at one mean-value k-point, away from Γ, VASP relaxed nine defect structures with PBEsol, and then, with r²SCAN, the best at each charge that the defect held. A relaxation stops, often at its first step in the second functional, once it is predicted to gain under 4 meV more in the first or 8 meV in the second, and that gain is counted. One that runs out of steps may have up to 50 meV left. The size correction (after Kumagai and Oba) uses a static permittivity of 5.5 to 7.1 by axis.", "The remaining notes are on the crystal's structure and ground state.", "The gap in r²SCAN is typically 20 to 30% too narrow, by our tests."], "caution": "Some of these results are doubtful; see the notes after them.", "structure": {"cell": {"a": 4.636, "c": 14.949}, "sites": [["Mg", "6b", 0, 0, 0], ["C", "6a", 0, 0, 0.25], ["O", "18e", 0.277, 0, 0.25]], "relaxed_in": "r²SCAN", "starting_structure": "a measured one from the Crystallography Open Database"}, "values": {"host_band_gap_eV": 7.16, "stable_charges": [2, 1, 0, -1], "transition_levels": [{"charges": "+2/+1", "above_valence_band_eV": 2.09, "below_conduction_band_eV": 5.08}, {"charges": "+1/0", "above_valence_band_eV": 2.84, "below_conduction_band_eV": 4.32}, {"charges": "0/-1", "above_valence_band_eV": 6.25, "below_conduction_band_eV": 0.92}], "formation_energy_with_fermi_level_at_valence_band_top_eV": {"+2": -2.22, "+1": -0.13, "0": 2.71, "-1": 8.96, "-2": 16.69}, "formation_energy_with_fermi_level_in_mid_gap_eV": 2.71, "growth_for_these_energies": {"favours_the_defect": "most", "chemical_potentials_from_elements_at_0_K_eV": {"O": -2.55}, "in_equilibrium_with": ["elemental C", "solid MgO from the Materials Project"]}, "opposite_growth": {"chemical_potentials_from_elements_at_0_K_eV": {"O": -1.1}, "in_equilibrium_with": ["O₂ gas at 1000 K and 1 bar"], "adds_to_formation_energy_eV": 1.45}, "unpaired_electrons": {"+2": 0, "+1": 1, "0": 0, "-1": 1}, "capture_of_a_carrier": {"charge_before": 1, "captures": "electron", "zero_phonon_line_eV": 4.32, "relaxation_energy_eV": 1.96, "mean_phonon_energy_meV": 109, "huang_rhys_factor": 18.0, "classical_barrier_to_nonradiative_capture_eV": 0.71, "emission_peak_if_radiative_eV": 2.35, "emission_width_at_300_K_eV": 1.11}}, "ground_state": {"method": "r²SCAN", "program": "our DFT code", "energy_above_hull_meV_per_atom": 0, "magnetic_order": "none"}, "notes_on_the_results": {"notes": ["Aligned by the mean electrostatic potential, HSE06's valence-band top lies 0.94 eV below r²SCAN's, and its conduction-band bottom 0.44 eV above r²SCAN's, whose gap is 5.78 eV with the supercell's settings. Unless it is said below, a deep level stays put while those edges move, so its depth changes by that edge's shift.", "At a charge of +2, its nearest C (at first 1.28 Å away) moves about 0.55 Å outwards. At a charge of +1, with one unpaired electron and 93% of the atoms' spin on one C and two O, its nearest C (at first 1.28 Å away) moves about 0.1 Å outwards. At a charge of 0, its nearest C (at first 1.28 Å away) moves about 0.2 Å inwards. At a charge of −1, with one unpaired electron and 63% of the atoms' spin on one C, its nearest C (at first 1.28 Å away) moves about 0.35 Å inwards.", "At a charge of +1 the defect can capture an electron from the conduction-band bottom, which frees 4.32 eV. The atoms then move, by 2.6 amu^½ Å in mass-weighted distance, and give 1.96 eV to phonons, so the emission peaks at 2.35 eV. Of that relaxation, 0.44 eV is the correction for the cell's size, mostly for the ions' polarisation beyond it. The motion and its forces are only those within the cell. By the forces that set off that motion, the phonons' mean energy is 109 meV, and so the Huang–Rhys factor is 18. That makes the band 1.09 eV wide at half its height in the cold, and 1.11 eV at 300 K. The two states' parabolas cross 0.71 eV up, which is the classical barrier to capture without light. Any error in HSE06's gap passes into these energies. Stiff modes rule the phonons' mean energy, so the Huang–Rhys factor is a lower bound. The electron is taken from its band's edge, though by this method it first traps itself in this crystal, by 1.32 eV, which would lower the zero-phonon line by as much. In our tests in GaN, this method's emission peaks were 0.15 to 0.9 eV too low.", "O₂ is taken as no richer than at 1000 K and 1 bar, and all else is at 0 K. With the Fermi level less than 1.11 eV above the valence-band top its energy is below zero, so it would form until it had pushed the Fermi level back.", "By this method, the last electron at a charge of −1 is bound hardly more deeply, if at all, than one that traps itself in the perfect crystal, which gains 1.32 eV with its self-interaction avoided. So it may belong or pass to the host, and that charge may not be stable. HSE06 often makes so wide a gap too narrow, by a few tenths of an eV or, in the widest, by over 2 eV, so levels may lie further from one edge or both than is given, and one just inside the true gap may be missed. The edges' error also passes into the formation energies of charged states, and of those with a shallow or localised carrier.", "The remaining notes are on the crystal's structure and ground state.", "Learned potentials relaxed some other structures of this formula and put them higher, and DFT didn't calculate them, so one may still be lower."]}, "run_times": {"this_property": ["Our DFT code, r²SCAN single point (10 atoms, 100 k-points): 6 s on 4 vCPUs (AMD EPYC).", "Our DFT code, HSE06 single point with band energies (10 atoms, 4×4×4 k-mesh, bands at 4 k-points): 15 s on 16 vCPUs (AMD EPYC).", "Our DFT code, r²SCAN single point with band energies (10 atoms, 200 k-points, bands at 4 k-points): 4 s on 4 vCPUs (AMD EPYC).", "Our DFT code, r²SCAN DFPT Γ-point phonons, permittivity and Born charges with their ground state (10 atoms, 100 k-points, further k-points of its own for the field's response): 9 s on 16 vCPUs (AMD EPYC).", "pydefect, finite-size charge corrections, 13 runs: 2 to 3 s each on 4 vCPUs, summing to 35 s.", "Its runs, timed or not, include those on the perfect crystal, and any on an element, but not those behind its hull of competing phases."]}}